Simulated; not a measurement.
{"formula": "KO2", "space_group": "I4/mmm", "property": "relaxed structure and ground state", "method": {"name": "PBE", "program": "VASP 6.6.1", "in_general": "The crystal is relaxed with density functional theory in VASP, a plane-wave PAW code, using PBE, a GGA functional, with spin. DFT starts from a learned potential's guess (PET-MAD or PET-OMat) where that lies near the starting structure, and from the starting structure too where the guess goes far. A few collinear magnetic orders are tried wherever a moment survives, and the relaxation keeps the starting symmetry unless such an order lowers it. All this is at 0 K, for perfectly ordered crystals, without zero-point energy, spin–orbit coupling, a Hubbard U or long-range dispersion forces. VASP gives the energies, forces and stresses, and our own optimiser moves the atoms and the cell, with the stress corrected for the finite cutoff.", "caveats": ["The ground state's runs didn't search the filling of the open d or f shell, so a state of lower energy, perhaps with a gap, may have been missed."]}, "values": {"volume_Å3_per_atom": 17.72, "density_g_per_cm3": 2.22, "formation_energy_eV_per_atom": -0.866, "band_gap_eV": 0.0, "magnetic_order": "ferromagnetic", "net_spin_moment_μB_per_formula_unit": 1.0, "largest_atomic_spin_moment_μB": 0.32}, "structure": {"cell": {"a": 3.964, "c": 6.764}, "sites": [["K", "2a", 0, 0, 0], ["O", "4e", 0, 0, 0.4004]], "relaxed_in": "PBE", "starting_structure": "a measured one from the Crystallography Open Database", "before_relaxation": {"space_group": "I4/mmm", "cell": {"a": 4.033, "c": 6.699}, "sites": [["K", "2a", 0, 0, 0], ["O", "4e", 0, 0, 0.4045]]}}, "measured": ["Measured at an unlisted temperature: a = 4.033 Å and c = 6.699 Å (Abrahams and Kalnajs, Acta Crystallographica 8, 503, 1955; COD 2310803). The relaxed volume is 2.5% smaller. In the measured cell, the relaxed fractional coordinates put every atom within 0.03 Å of its measured place."], "notes_on_the_results": {"notes": ["Relaxed KO₂: space group I4/mmm, 3 atoms in the primitive cell, 17.72 Å³ per atom, 2.22 g/cm³", "Neighbours: K has 10 O (2 at 2.71 and 8 at 2.88 Å). O has 1 O at 1.35 Å and 5 K (1 at 2.71 and 4 at 2.88 Å). The shortest K–K distance is 3.96 Å.", "Formation energy: −0.866 eV per atom, from bcc K (space group Im-3m) and O₂ molecules.", "Magnetism: ferromagnetic, with a net moment of 1.00 μB per formula unit (μ₀M = 0.219 T). The moments within atomic spheres, whose radii are about 0.4 of each atom's shortest bond and so grow with it, are O 0.32 μB.", "This is the lowest state found from six collinear starts. On the structure relaxed from parallel spins, rougher runs with fewer k-points give the states these energies in meV per O, by the share of O–O pairs that are opposed: parallel, 0; 1/4 at 3.46 Å and half at 3.97 Å, +12.1; half at 3.46 Å and half at 3.97 Å, +18.9; half at 3.46 Å and all at 3.97 Å, +36. With each relaxed and with the full k-points, the best other state of short period lies 15.1 meV per O higher. An order that turns over less often, as with two layers up and two down, or unevenly, as with one spin in four, lies closer to parallel spins, at +11.7 meV per O with the full k-points, but isn't counted as the best other state. The list leaves out further states, from +45 up.", "Band gap (PBE): none, so it is a metal. The density of states at the Fermi level, averaged over about 0.1 eV, is 0.86 per eV per atom. Its spin polarisation is 100%, in favour of the minority spin. It is a half-metal: the majority spin has a gap of 4.66 eV, with the Fermi level 0.69 eV above the gap's lower edge. But its O₂ or O₃ groups have unpaired electrons, which PBE spreads into a band. The superoxides of K, Rb and Cs are really insulators (Kováčik et al., 2012, arXiv:1206.1423), and this crystal may well be one too."]}, "run_times": {"this_calculation": ["VASP, PBE single point, 10 runs: from 6 s (3 atoms, 245 k-points, light settings) to 3.7 min (12 atoms, 512 k-points, spin-polarised) on 16 vCPUs, summing to 8.7 min.", "The learned potential PET-OMat, finite-difference Hessian to precondition DFT's relaxation, 5 runs: from 7 s to 8 s (both of those: 3 atoms) on 4 vCPUs (Intel Xeon), summing to 36 s.", "VASP, PBE relaxation, 5 runs (spin-polarised): from 33 s (3 atoms, 432 k-points, 4 steps) to 9.8 min (12 atoms, 512 k-points, 3 steps) on 16 vCPUs, summing to 19 min.", "VASP, PBE single point with band energies (3 atoms, 2,048 k-points, bands at 222 k-points, spin-polarised): 41 s on 16 vCPUs (Intel Xeon).", "Together these used 7.5 vCPU-hours."]}}